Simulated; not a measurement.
{"formula": "LaNi5", "space_group": "P6/mmm", "property": "magnetic ground state among collinear orders", "method": {"name": "r²SCAN", "program": "dft", "known_error": "On metals of V to Ni other than oxides and halides in our tests, it told rightly whether a magnet has a net moment or is an antiferromagnet in 82 of 96, made strong magnets' net moments 14% too large on average, and gave moments to 13 of 22 that have no magnetic order."}, "notes": ["The moments are spins alone, and a site's is that within a sphere whose radius is about 0.4 of its atom's shortest bond.", "A label such as Ni1 counts that element's sites, in the structure's order.", "Moments that are too large can reverse the polarisation's sign, as they do in iron.", "In our tests r²SCAN made most magnetic metals' net moments too large, a few by over half. A weak moment can be several times too large, and even a large one may not be real."], "caution": "Some of these results are doubtful; see the notes after them.", "values": {"magnetic_order": "ferromagnetic", "kind_of_order_is_decided_in_this_method": true, "net_moment_μB_per_formula_unit": 1.78, "magnetisation_T": 0.25, "site_moments_μB": {"La": -0.08, "Ni1": 0.39, "Ni2": 0.49}, "spin_polarisation_at_fermi_level_percent": -56, "list_of_orders": [{"order": "parallel spins", "energy_meV_per_magnetic_atom": 0}, {"order": "spins opposed in 1/3 of the Ni1–Ni1 pairs at 2.86 Å and none of the Ni2–Ni2 pairs at 3.94 Å (0.3 μB on only 4/5 of the Ni)", "energy_meV_per_magnetic_atom": 26}, {"order": "spins opposed in all of the Ni2–Ni2 pairs at 3.94 Å (0.3 μB on only 3/5 of the Ni)", "energy_meV_per_magnetic_atom": 26}]}, "structure": {"cell": {"a": 4.96, "c": 3.938}, "sites": [["La", "1a", 0, 0, 0], ["Ni", "2c", "1/3", "2/3", 0], ["Ni", "3g", 0.5, 0, 0.5]], "relaxed_in": "r²SCAN", "starting_structure": "a measured one from the Crystallography Open Database"}, "measured": ["Measurements find no magnetic order, from the magnetic susceptibility (Schlapbach, Journal of Physics F Metal Physics, 1980)."], "ground_state": {"method": "r²SCAN", "program": "dft", "energy_above_hull_meV_per_atom": 0}, "notes_on_the_results": {"notes": ["By their coarse meshes of k-points, the list's energies can be several meV off.", "The polarisation is averaged over about 0.1 eV, and is negative since it favours the minority spin.", "This is the lowest state found from 11 collinear starts. The list's distances and energies, per Ni, are from rougher runs with fewer k-points, on the structure relaxed from parallel spins. With the full k-points, and relaxed only where that promised a gain, the best other state lies 25 meV per Ni higher. The list leaves out the state without moments, which lies at +29."]}}